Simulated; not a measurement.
{"formula": "Be4Si2O7(OH)2", "space_group": "Cmc2_1", "property": "relaxed structure and ground state", "method": {"name": "rev-vdW-DF2", "program": "VASP 6.6.1", "in_general": "The crystal is relaxed with density functional theory in VASP, a plane-wave PAW code, using rev-vdW-DF2, a nonlocal van der Waals functional, with spin. DFT starts from a learned potential's guess (PET-MAD or PET-OMat) where that lies near the starting structure, and from the starting structure too where the guess goes far. A few collinear magnetic orders are tried wherever a moment survives, and the relaxation keeps the starting symmetry unless such an order lowers it. All this is at 0 K, for perfectly ordered crystals, without zero-point energy, spin–orbit coupling or a Hubbard U. VASP gives the energies, forces and stresses, and our own optimiser moves the atoms and the cell, with the stress corrected for the finite cutoff."}, "values": {"volume_Å3_per_atom": 8.95, "density_g_per_cm3": 2.6, "formation_energy_eV_per_atom": -2.594, "band_gap_eV": 5.85, "least_direct_gap_eV": 6.03, "magnetic_order": "none"}, "structure": {"cell": {"a": 8.731, "b": 15.207, "c": 4.584}, "sites": [["Be", "8b", 0.1711, 0.0538, 0], ["Be", "8b", 0.1726, 0.2789, 0.4952], ["H", "4a", 0, 0.1364, 0.7866], ["H", "4a", 0, 0.1971, 0.2748], ["Si", "8b", 0.1742, 0.3866, 0.9966], ["O", "4a", 0, 0.0928, 0.944], ["O", "4a", 0, 0.2404, 0.4336], ["O", "4a", 0, 0.4193, 0.9297], ["O", "8b", 0.2039, 0.29, 0.8459], ["O", "8b", 0.2054, 0.043, 0.3508], ["O", "8b", 0.207, 0.376, 0.347]], "relaxed_in": "rev-vdW-DF2", "starting_structure": "a measured one from the Crystallography Open Database", "before_relaxation": {"space_group": "Cmc2_1", "cell": {"a": 8.713, "b": 15.268, "c": 4.568}, "sites": [["Be", "8b", 0.1726, 0.0525, 0], ["Be", "8b", 0.1736, 0.2798, 0.4947], ["H", "4a", 0, 0.1325, 0.7968], ["H", "4a", 0, 0.2006, 0.2641], ["Si", "8b", 0.1749, 0.3859, 0.9978], ["O", "4a", 0, 0.0876, 0.9416], ["O", "4a", 0, 0.2447, 0.4315], ["O", "4a", 0, 0.4153, 0.9354], ["O", "8b", 0.2062, 0.2909, 0.845], ["O", "8b", 0.2095, 0.043, 0.3503], ["O", "8b", 0.2101, 0.3757, 0.3438]]}}, "measured": ["Measured at an unlisted temperature: a = 8.713 Å, b = 15.268 Å and c = 4.568 Å (Downs and Ross, American Mineralogist 72, 979, 1987; COD 9001104). The relaxed volume is 0.2% larger. In the measured cell, the relaxed fractional coordinates put every atom within 0.08 Å of its measured place."], "notes_on_the_results": {"notes": ["Relaxed Be₄Si₂O₇(OH)₂: space group Cmc2_1, 34 atoms in the primitive cell, 8.95 Å³ per atom, 2.60 g/cm³", "Neighbours: Be1 and Be2 have 4 O at 1.63 to 1.66 Å [BeO₄ tetrahedron, angles 106 to 115°]. H1 has 1 O at 0.98 Å, and faces 1 O at 2.26 Å (O–H···O 178°). H2 has 1 O at 0.98 Å, and faces 1 O at 2.19 Å (O–H···O 176°). Si has 4 O (1 at 1.63 and 3 at 1.64 Å) [SiO₄ tetrahedron]. O1 and O2 have 1 H at 0.98 Å and 2 Be at 1.63 to 1.64 Å (Be–O–Be 133°). O3 has 2 Si at 1.63 Å (138° apart). O4, O5 and O6 have 2 Be at 1.64 to 1.66 Å and 1 Si at 1.64 Å. The shortest Be–Si distance is 2.80 Å, Be–Be 2.80 Å and Si–Si 3.04 Å.", "Formation energy: −2.594 eV per atom, from hcp Be (space group P6_3/mmc), H₂ molecules, Si (space group Fd-3m) and O₂ molecules.", "Magnetism: no moments survive from a start with parallel spins.", "Band gap (rev-vdW-DF2): 5.85 eV, indirect, from a point near k = (0.5, 0.04, 0.41) to Γ. The least direct gap is 6.03 eV, at Γ. Here k is in the reciprocal axes of the conventional cell."]}, "run_times": {"this_calculation": ["The learned potential PET-MAD, first guess at the structure, which DFT may not use (34 atoms): 13 s on 4 vCPUs (AMD EPYC).", "VASP, rev-vdW-DF2 single point, 2 runs (34 atoms): 57 s (16 k-points, spin-polarised, light settings) and 1.9 min (64 k-points) on 32 vCPUs.", "The learned potential PET-OMat, finite-difference Hessian to precondition DFT's relaxation (34 atoms): 15 s on 4 vCPUs (AMD EPYC).", "VASP, rev-vdW-DF2 relaxation (34 atoms, 16 k-points, 6 steps): 4.0 min on 32 vCPUs (Intel Xeon).", "VASP, rev-vdW-DF2 single point with band energies (34 atoms, 32 k-points, bands at 92 k-points): 3.9 min on 32 vCPUs (AMD EPYC).", "Together these used 5.8 vCPU-hours."]}}